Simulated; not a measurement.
{"formula": "KSrCoCl5", "space_group": "C2/c", "property": "refractive index and optical absorption", "method": {"name": "r²SCAN+U+rVV10 by independent particles, moved to HSE06's gap, without excitons, local fields, phonons or spin–orbit coupling", "program": "dft", "known_error": "We have no test on magnets, and in our tests on 54 other crystals with direct gaps over 1.2 eV, it missed the refractive index measured below the gap by 3% on average."}, "notes": ["In a magnet one shift for all transitions is crude, and those within an ion's own shell, which colour many such crystals, are missing.", "The onsets share the error of HSE06's gap. In our tests on 44 magnetic insulators of 3d metals, HSE06 missed the measured gap, mostly an edge of absorption, by 0.7 eV on average, and was usually too wide.", "Coordinates of k are in the reciprocal axes of the conventional cell.", "The remaining notes are on the crystal's structure and ground state.", "In our tests on five chlorides and bromides, the gap in r²SCAN with a U was up to 1.5 eV too narrow.", "r²SCAN+U+rVV10 can choose the wrong magnetic order, or give one to a crystal that really has none."], "caution": "The crystal's structure or ground state is in some doubt; see the notes after the results.", "structure": {"cell": {"a": 8.877, "b": 12.066, "c": 9.766, "beta": 111.99}, "sites": [["K", "4e", 0, 0.3569, 0.25], ["Sr", "4a", 0, 0, 0], ["Co", "4e", 0, 0.6825, 0.25], ["Cl", "4e", 0, 0.1081, 0.25], ["Cl", "8f", 0.1338, 0.2088, 0.6419], ["Cl", "8f", 0.1637, 0.429, 0.9366]], "relaxed_in": "r²SCAN+U+rVV10 (U = 2.3 eV on Co)", "starting_structure": "a calculated one from the Alexandria database"}, "values": {"refractive_index_at_long_wavelengths": 1.61, "electronic_permittivity": 2.6, "refractive_index_at_589_nm": 1.63, "refractive_index_at_589_nm_by_polarisation": {"nearly perpendicular to the bc plane": 1.62, "at 6° from c": 1.64, "along b": 1.64}, "birefringence_at_long_wavelengths": 0.016, "birefringence_at_589_nm": 0.017, "abbe_number": 43, "onset_of_direct_absorption_at_1_per_μm_eV": 4.81, "onset_above_band_gap_eV": 0.05, "onset_of_direct_absorption_at_10_per_μm_eV": 5.85, "direct_absorption_at_589_nm_per_μm": 0, "efficiency_of_an_ideal_solar_cell_0.5_μm_thick_by_direct_absorption_percent": 0.0}, "ground_state": {"method": "r²SCAN+U+rVV10", "program": "dft", "energy_above_hull_meV_per_atom": 73, "magnetic_order": "ferromagnetic", "kind_of_order_is_decided_in_this_method": false}, "notes_on_the_results": {"notes": ["Every transition is moved up by 1.02 eV, which makes the least direct gap 4.77 eV, as in HSE06. That is also its band gap, to within 0.02 eV.", "The transition across r²SCAN+U+rVV10's least direct gap, at a point near k = (0.25, 1, −0.33), is weak: its Kane energy 2|p|²/m is 0.02 eV, as a mean over polarisations. No transition at that point up to 3.0 eV higher has a mean Kane energy of 1 eV.", "Some polarisation reaches 1 per μm at 4.79 eV, and at 4.87 eV all of them do, a spread of 0.08 eV. The first polarisation lies along b and the last nearly perpendicular to the bc plane, 90° apart.", "Up to 12 eV, the mean ε₂, smoothed by 0.1 eV, has 5 peaks, of which the lowest in energy and the most prominent are 0.38 at 5.0 eV, 0.58 at 5.8 eV, 1.0 at 7.1 eV and 3.4 at 10.1 eV.", "The remaining notes are on the crystal's structure and ground state.", "The magnetic order is undecided, since the lowest states are too close to rank with confidence.", "The gap depends on the order: in r²SCAN+U+rVV10 and on the same k-points, another state, with opposed spins and no net moment, has a gap that is 0.09 eV wider."]}, "run_times": {"this_property": ["HSE06 single point with band energies (16 atoms, 12 k-points, bands at 7 k-points, spin-polarised): 47 s on 16 vCPUs (Intel Xeon).", "r²SCAN+U+rVV10 single point with independent-particle optics (16 atoms, 96 k-points, 48-point k-mesh for the optics, 179 bands, k·p interpolation between the k-points, spin-polarised): 88 s on 16 vCPUs (Intel Xeon).", "r²SCAN+U+rVV10 single point with independent-particle optics (16 atoms, 96 k-points, 1 k-point for the optics, 61 empty bands, spin-polarised): 2.9 min on 16 vCPUs (Intel Xeon).", "Together these used 83 vCPU-minutes."]}}